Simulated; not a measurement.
{"formula": "Ba2PbO3", "space_group": "P-1", "property": "band gap", "method": {"name": "HSE06, without phonons or spin–orbit coupling, but for the values that name the coupling", "program": "dft", "known_error": "In our tests on 150 semiconductors to which it gave 1 to 4 eV, HSE06 missed the measured gap by 0.3 eV on average, and was up to about 1 eV too narrow in ionic ones."}, "notes": ["HSE06's band edges were sought on its k-mesh, at points where the ground state's bands lie at or near their edges, and where its own levels pointed to a narrower gap. So a place that symmetry doesn't fix is usually taken from those bands, and is only rough.", "The change that spin–orbit coupling makes to the gap is from HSE06 made self-consistent with it.", "Coordinates of k are in the reciprocal axes of the conventional cell."], "values": {"band_gap_eV": 3.64, "gap_type": "indirect", "valence_top_at": "near k = (0.34, 0.23, 0.13)", "conduction_bottom_at": "near k = (0.01, −0.38, 0.33)", "least_direct_gap_eV": 3.73, "least_direct_gap_at": "zone-boundary point k = (0, 0.5, −0.5)", "band_gap_with_spin_orbit_eV": 3.61, "least_direct_gap_with_spin_orbit_eV": 3.7}, "structure": {"cell": {"a": 5.896, "b": 6.579, "c": 7.257, "alpha": 89.53, "beta": 106.11, "gamma": 95.79}, "sites": [["Ba", "2i", 0.104, 0.2623, 0.123], ["Ba", "2i", 0.195, 0.7877, 0.504], ["Pb", "2i", 0.4034, 0.2857, 0.7708], ["O", "2i", 0.1239, 0.4859, 0.7526], ["O", "2i", 0.1427, 0.0382, 0.8001], ["O", "2i", 0.3382, 0.2099, 0.4671]], "relaxed_in": "r²SCAN", "starting_structure": "a calculated one from the Alexandria database"}, "ground_state": {"method": "r²SCAN", "program": "dft", "energy_above_hull_meV_per_atom": 42, "band_gap_eV": 3.0, "band_gap_with_spin_orbit_eV": 2.97, "magnetic_order": "none"}, "run_times": {"this_property": ["HSE06 single point with band energies, 2 runs (12 atoms): 10 s (18 k-points, bands at 3 k-points) and 21 s (24 k-points, bands at 6 k-points) on 16 vCPUs (AMD EPYC).", "HSE06+SOC single point with band energies (12 atoms, 18 k-points, bands at 3 k-points): 44 s on 16 vCPUs (AMD EPYC).", "Together these used 20 vCPU-minutes."]}}